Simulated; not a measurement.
{"formula": "Sc3InGa2", "space_group": "P4/mmm", "property": "plasma frequency and Fermi velocity", "method": {"name": "r²SCAN", "program": "The DFT code and BoltzTraP2 26.3.1", "known_error": "In our tests on 28 metals, its plasma frequencies missed the measured ones by 13% in the median and were mostly too high, most of all in the magnets Fe and FeSn, at 1.7 and 2.6 times the measured."}, "notes": ["BoltzTraP2 interpolated the bands from 638 irreducible k-points. The sums over the Fermi surface are at 300 K, without spin–orbit coupling. The plasma frequency is Drude's, unscreened. All electrons are taken to have one mean free path λ, which isn't calculated. Correlations that make electrons heavier are left out.", "These are the figures of the magnetic order that is given, and can change much with that order."], "caution": "The crystal's structure or ground state is in some doubt; see the notes after the results.", "structure": {"cell": {"a": 3.112, "c": 12.273}, "sites": [["Sc", "1a", 0, 0, 0], ["Sc", "2g", 0, 0, 0.3149], ["In", "1d", 0.5, 0.5, 0.5], ["Ga", "2h", 0.5, 0.5, 0.1592]], "relaxed_in": "r²SCAN", "starting_structure": "a calculated one from the Alexandria database"}, "values": {"plasma_frequency_eV": 3.55, "rms_fermi_velocity_1e5_m_per_s": 4.1, "resistivity_times_mean_free_path_1e-16_ohm_m2": 18.0, "lowest_plasma_frequency_eV": 2.73, "highest_plasma_frequency_eV": 3.89, "resistivity_times_mean_free_path_along_best_axis_1e-16_ohm_m2": 15.1, "resistivity_times_mean_free_path_along_worst_axis_1e-16_ohm_m2": 28.7}, "ground_state": {"method": "r²SCAN", "program": "dft", "energy_above_hull_meV_per_atom": 35, "magnetic_order": "antiferromagnetic", "kind_of_order_is_decided_in_this_method": false}, "notes_on_the_results": {"notes": ["The plasma frequency is 3.89 eV in the ab plane and 2.73 along c, with a root mean square of 3.55. On their own k-mesh, these sums have 0.57 states per eV and atom at the Fermi level.", "The resistivity times λ is 15.1 × 10⁻¹⁶ Ω m² in the ab plane and 28.7 along c, with a harmonic mean of 18.0.", "The remaining notes are on the crystal's structure and ground state.", "The magnetic order is undecided, since the lowest states are too close to rank with confidence. DFT often gives a metal weak moments that the real one lacks, so this one's may not be real."]}, "run_times": {"this_property": ["r²SCAN single point with band energies, 7 runs (12 atoms, 392 k-points, spin-polarised): from 16 s (bands at 55 k-points) to 46 s (bands at 320 k-points) on 16 vCPUs (AMD EPYC), summing to 3.7 min.", "BoltzTraP2, band interpolation and Boltzmann transport, 4 runs (12 atoms): from 8 s (20 bands, 55 irreducible k-points) to 15 s (22 bands, 638 irreducible k-points) on 4 vCPUs (AMD EPYC), summing to 44 s.", "Together these used 63 vCPU-minutes."]}}